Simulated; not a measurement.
{"formula": "LiScPtIn", "space_group": "F-43m", "property": "plasma frequency and Fermi velocity", "method": {"name": "r²SCAN", "program": "The DFT code and BoltzTraP2 26.3.1", "known_error": "In our tests on 28 metals, its plasma frequencies missed the measured ones by 13% in the median and were mostly too high, most of all in the magnets Fe and FeSn, at 1.7 and 2.6 times the measured."}, "notes": ["BoltzTraP2 interpolated the bands from 104 irreducible k-points. The sums over the Fermi surface are at 300 K, without spin–orbit coupling. The plasma frequency is Drude's, unscreened. All electrons are taken to have one mean free path λ, which isn't calculated. Correlations that make electrons heavier are left out."], "structure": {"cell": {"a": 6.52}, "sites": [["Li", "4a", 0, 0, 0], ["Sc", "4c", 0.25, 0.25, 0.25], ["Pt", "4b", 0.5, 0.5, 0.5], ["In", "4d", 0.75, 0.75, 0.75]], "relaxed_in": "r²SCAN", "starting_structure": "a calculated one from the Open Quantum Materials Database"}, "values": {"plasma_frequency_eV": 4.33, "rms_fermi_velocity_1e5_m_per_s": 4.37, "resistivity_times_mean_free_path_1e-16_ohm_m2": 12.0}, "ground_state": {"method": "r²SCAN", "program": "dft", "energy_above_hull_meV_per_atom": 0, "magnetic_order": "none"}, "notes_on_the_results": {"notes": ["On their own k-mesh, these sums have 0.65 states per eV and atom at the Fermi level."]}, "run_times": {"this_property": ["r²SCAN single point with band energies, 3 runs (4 atoms, 9×9×9 k-mesh): from 8 s (bands at 45 k-points) to 16 s (bands at 320 k-points) on 4 vCPUs (Intel Xeon), summing to 34 s.", "BoltzTraP2, band interpolation and Boltzmann transport, 2 runs (4 atoms, 3 bands): 7 s (45 irreducible k-points) and 8 s (104 irreducible k-points) on 4 vCPUs (Intel Xeon).", "Together these used 3.3 vCPU-minutes."]}}